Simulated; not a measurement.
{"series": "On GaN(0001), with three Cl for every four top Ga atoms, one Ga atom takes 1 of an anionic ligand in exchange for the surface's halide", "what_changes": "the ligand", "about": "These values are gathered from the members' own records, and the series may have further members that aren't given here. A pair of members is compared in the methods that have both. The methods disagree on it if two put it in opposite orders, each by more than any stated margin, and it's otherwise too close to tell if one is within that margin. Signs are counted likewise. A percentage is null where the mean size is within the margin. Agreement between methods doesn't show that they're right.", "quantities": [{"quantity": "the energy to take up the last ligand from its acid, in eV", "methods_and_checks": ["A model of a step in thermal atomic layer etching. Materials and reagents are varied systematically, so this pair needn't be a known or workable etch. Each value is the energy of its equation's right side less the left, so a large positive one is a very unfavourable step. What isn't in square brackets is a gas. Each gas is the one written molecule, though some would condense or form dimers, as those of Al and Ga do strongly. Plane-wave PAW DFT, with no zero-point terms. Learned potentials proposed the structures, r²SCAN+rVV10 converged them, and any other method is a single point on those. RPBE has no dispersion term, so can put a state that dispersion binds, as it does a large adsorbed molecule, far too high. This sort missed our check against the temperatures at which chlorosilanes and TiCl₄ begin to etch fluoride powders, which tests only an order. Over 17 cases, the energy of an atom's whole removal from one flat face in r²SCAN+rVV10 put 28 of 38 like pairs (74%) in the measured order, where the mark was 75% and chance gives 50%. Those cases rest on seven slabs, and no other ligand or sort of surface was tested. With two or more ligands on the atom, one search alone can miss a far lower form. "], "members": [{"member": "Br", "note": "[surface] + HBr → [Ga with 1 Br] + HCl. Its own record lists a doubt.", "r²SCAN+rVV10": -0.14, "HSE06-D3(BJ)": -0.2, "rev-vdW-DF2": -0.16, "RPBE": -0.17, "ωB97M-V": -0.2}, {"member": "CF₃COO", "note": "[surface] + CF₃COOH → [Ga with 1 CF₃COO] + HCl. With 1 CF₃COO, 3 of the surface's own Cl have gone to new sites, and that state's energy includes this, on which the methods can differ much. Its own record lists a doubt.", "r²SCAN+rVV10": -0.71, "HSE06-D3(BJ)": -0.51, "rev-vdW-DF2": -0.46, "RPBE": 0.12, "ωB97M-V": -0.76}, {"member": "CH₃", "note": "[surface] + CH₄ → [Ga with 1 CH₃] + HCl. With 1 CH₃, 2 of the surface's own Cl have gone to new sites, and that state's energy includes this, on which the methods can differ much. Its own record lists a doubt.", "r²SCAN+rVV10": 1.36, "HSE06-D3(BJ)": 1.32, "rev-vdW-DF2": 1.27, "RPBE": 1.26, "ωB97M-V": 1.27}, {"member": "CH₃COO", "note": "[surface] + CH₃COOH → [Ga with 1 CH₃COO] + HCl. With 1 CH₃COO, 1 of the surface's own Cl has gone to a new site, and that state's energy includes this, on which the methods can differ much. Its own record lists a doubt.", "r²SCAN+rVV10": -0.87, "HSE06-D3(BJ)": -0.73, "rev-vdW-DF2": -0.63, "RPBE": -0.12, "ωB97M-V": -0.94}, {"member": "C₂H₅", "note": "[surface] + C₂H₆ → [Ga with 1 C₂H₅] + HCl. With 1 C₂H₅, 2 of the surface's own Cl have gone to new sites, and that state's energy includes this, on which the methods can differ much. Its own record lists a doubt.", "r²SCAN+rVV10": 1.5, "HSE06-D3(BJ)": 1.45, "rev-vdW-DF2": 1.44, "RPBE": 1.77, "ωB97M-V": 1.39}, {"member": "H", "note": "[surface] + H₂ → [Ga with 1 H] + HCl. With 1 H, 3 of the surface's own Cl have gone to new sites, and that state's energy includes this, on which the methods can differ much. Its own record lists a doubt.", "r²SCAN+rVV10": 0.92, "HSE06-D3(BJ)": 0.87, "rev-vdW-DF2": 0.86, "RPBE": 0.37, "ωB97M-V": 0.88}, {"member": "HCOO", "note": "[surface] + HCOOH → [Ga with 1 HCOO] + HCl. With 1 HCOO, 1 of the surface's own Cl has gone to a new site, and that state's energy includes this, on which the methods can differ much. Its own record lists a doubt.", "r²SCAN+rVV10": -0.67, "HSE06-D3(BJ)": -0.52, "rev-vdW-DF2": -0.44, "RPBE": -0.08, "ωB97M-V": -0.71}, {"member": "I", "note": "[surface] + HI → [Ga with 1 I] + HCl. Its own record lists a doubt.", "r²SCAN+rVV10": -0.19, "HSE06-D3(BJ)": -0.38, "rev-vdW-DF2": -0.21, "RPBE": -0.1, "ωB97M-V": -0.27}, {"member": "Me₂amd", "note": "[surface] + H(Me₂amd) → [Ga with 1 Me₂amd] + HCl. With 1 Me₂amd, 2 of the surface's own Cl have gone to new sites, and that state's energy includes this, on which the methods can differ much. Me₂amd is N,N'-dimethylacetamidinate. Its own record lists a doubt.", "r²SCAN+rVV10": 0.21, "HSE06-D3(BJ)": 0.15, "rev-vdW-DF2": 0.42, "RPBE": 1.87, "ωB97M-V": -0.03}, {"member": "NH₂", "note": "[surface] + NH₃ → [Ga with 1 NH₂] + HCl. With 1 NH₂, 1 of the surface's own Cl has gone to a new site, and that state's energy includes this, on which the methods can differ much. Its own record lists a doubt.", "r²SCAN+rVV10": 0.15, "HSE06-D3(BJ)": 0.19, "rev-vdW-DF2": 0.13, "RPBE": 0.08, "ωB97M-V": 0.15}, {"member": "NMe₂", "note": "[surface] + HNMe₂ → [Ga with 1 NMe₂] + HCl. With 1 NMe₂, 1 of the surface's own Cl has gone to a new site, and that state's energy includes this, on which the methods can differ much. NMe₂ is dimethylamide. Its own record lists a doubt.", "r²SCAN+rVV10": 1.24, "HSE06-D3(BJ)": 1.27, "rev-vdW-DF2": 1.23, "RPBE": 2.03, "ωB97M-V": 1.2}, {"member": "OCH₃", "note": "[surface] + CH₃OH → [Ga with 1 OCH₃] + HCl. With 1 OCH₃, 3 of the surface's own Cl have gone to new sites, and that state's energy includes this, on which the methods can differ much. Its own record lists a doubt.", "r²SCAN+rVV10": 0.02, "HSE06-D3(BJ)": 0.17, "rev-vdW-DF2": 0.03, "RPBE": 0.25, "ωB97M-V": 0.03}, {"member": "OH", "note": "[surface] + H₂O → [Ga with 1 OH] + HCl. Its own record lists a doubt.", "r²SCAN+rVV10": 0.12, "HSE06-D3(BJ)": 0.28, "rev-vdW-DF2": 0.17, "RPBE": 0.04, "ωB97M-V": 0.16}, {"member": "OiPr", "note": "[surface] + iPrOH → [Ga with 1 OiPr] + HCl. With 1 OiPr, 3 of the surface's own Cl have gone to new sites, and that state's energy includes this, on which the methods can differ much. OiPr is isopropoxide. Its own record lists a doubt.", "r²SCAN+rVV10": 0.37, "HSE06-D3(BJ)": 0.5, "rev-vdW-DF2": 0.4, "RPBE": 1.14, "ωB97M-V": 0.34}, {"member": "SCH₃", "note": "[surface] + CH₃SH → [Ga with 1 SCH₃] + HCl. Its own record lists a doubt.", "r²SCAN+rVV10": -0.09, "HSE06-D3(BJ)": -0.19, "rev-vdW-DF2": -0.12, "RPBE": 0.11, "ωB97M-V": -0.11}, {"member": "acac", "note": "[surface] + Hacac → [Ga with 1 acac] + HCl. With 1 acac, 2 of the surface's own Cl have gone to new sites, and that state's energy includes this, on which the methods can differ much. acac is acetylacetonate. Its own record lists a doubt.", "r²SCAN+rVV10": -0.15, "HSE06-D3(BJ)": -0.08, "rev-vdW-DF2": 0.15, "RPBE": 1.36, "ωB97M-V": -0.36}, {"member": "acnac", "note": "[surface] + Hacnac → [Ga with 1 acnac] + HCl. With 1 acnac, 5 of the surface's own Cl have gone to new sites, and that state's energy includes this, on which the methods can differ much. acnac is 4-iminopent-2-en-2-olate. Its own record lists a doubt.", "r²SCAN+rVV10": -0.12, "HSE06-D3(BJ)": -0.1, "rev-vdW-DF2": 0.18, "RPBE": 1.37, "ωB97M-V": -0.28}, {"member": "dmae", "note": "[surface] + Hdmae → [Ga with 1 dmae] + HCl. dmae is 2-dimethylaminoethoxide. Its own record lists a doubt.", "r²SCAN+rVV10": 0.1, "HSE06-D3(BJ)": 0.23, "rev-vdW-DF2": 0.15, "RPBE": 0.81}, {"member": "hfac", "note": "[surface] + Hhfac → [Ga with 1 hfac] + HCl. With 1 hfac, 1 of the surface's own Cl has gone to a new site, and that state's energy includes this, on which the methods can differ much. hfac is hexafluoroacetylacetonate. Its own record lists a doubt.", "r²SCAN+rVV10": 0.23, "HSE06-D3(BJ)": 0.47, "rev-vdW-DF2": 0.64, "RPBE": 1.93, "ωB97M-V": 0.11}, {"member": "tfac", "note": "[surface] + Htfac → [Ga with 1 tfac] + HCl. With 1 tfac, 1 of the surface's own Cl has gone to a new site, and that state's energy includes this, on which the methods can differ much. tfac is trifluoroacetylacetonate. Its own record lists a doubt.", "r²SCAN+rVV10": 0.01, "HSE06-D3(BJ)": 0.16, "rev-vdW-DF2": 0.36, "RPBE": 1.64, "ωB97M-V": -0.18}], "agreement": {"margin": 0.03, "all methods but RPBE": {"on_each_member's_sign": {"agree": 15, "disagree": 3, "too_close_to_tell": 2}, "on_each_pair's_order": {"agree": 153, "disagree": 21, "too_close_to_tell": 16}}, "all methods": {"on_each_member's_sign": {"agree": 13, "disagree": 5, "too_close_to_tell": 2}, "on_each_pair's_order": {"agree": 121, "disagree": 59, "too_close_to_tell": 10}}, "HSE06-D3(BJ) against r²SCAN+rVV10": {"on_each_member's_sign": {"agree": 18, "disagree": 0, "too_close_to_tell": 2}, "on_each_pair's_order": {"agree": 170, "disagree": 5, "too_close_to_tell": 15}, "mean_difference": 0.053, "mean_absolute_difference_as_percent_of_the_mean_size": 23.6, "mean_absolute_difference_in_changes_between_members_as_percent_of_their_mean_size": 18.7}, "rev-vdW-DF2 against r²SCAN+rVV10": {"on_each_member's_sign": {"agree": 16, "disagree": 2, "too_close_to_tell": 2}, "on_each_pair's_order": {"agree": 166, "disagree": 8, "too_close_to_tell": 16}, "mean_difference": 0.106, "mean_absolute_difference_as_percent_of_the_mean_size": 29.9, "mean_absolute_difference_in_changes_between_members_as_percent_of_their_mean_size": 25.3}, "ωB97M-V against r²SCAN+rVV10": {"on_each_member's_sign": {"agree": 16, "disagree": 0, "too_close_to_tell": 3}, "on_each_pair's_order": {"agree": 155, "disagree": 7, "too_close_to_tell": 9}, "mean_difference": -0.0789, "mean_absolute_difference_as_percent_of_the_mean_size": 17.6, "mean_absolute_difference_in_changes_between_members_as_percent_of_their_mean_size": 11.7}, "RPBE against r²SCAN+rVV10": {"on_each_member's_sign": {"agree": 14, "disagree": 4, "too_close_to_tell": 2}, "on_each_pair's_order": {"agree": 133, "disagree": 45, "too_close_to_tell": 12}, "mean_difference": 0.62, "mean_absolute_difference_as_percent_of_the_mean_size": 153.2, "mean_absolute_difference_in_changes_between_members_as_percent_of_their_mean_size": 110.5}}}]}